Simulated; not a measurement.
{"formula": "La2Pd3PtSi4", "space_group": "P-4m2", "property": "Bader charges", "method": {"name": "r²SCAN, with Bader's analysis of the density", "program": "our DFT code", "known_error": "In our tests on over 100 crystals, our DFT code's and VASP's mean charges of an element differed by 0.01 e in the median, and by about 0.3 e at most, in perchlorates, where our DFT code's match a calculation with all the electrons."}, "notes": ["Sites are numbered by element in the order of the structure's list, and are given only where an element's atoms differ by 0.05 e or more.", "A Bader charge is not an oxidation state: in a salt it's usually smaller, and in an alloy it also counts how the atoms share the space.", "Our own script averages the atoms' charges, and gives any maximum of the density on a bond between two like atoms of a non-metal or metalloid to those atoms.", "Electrons between the atoms, as in an electride, count as an atom's unless the density has a maximum there.", "The values leave out spin–orbit coupling."], "values": {"mean_charges_e": {"La": 1.6, "Pd": -1.02, "Pt": -1.34, "Si": 0.3}, "charges_of_unlike_sites_e": {"Pd1": -0.69, "Pd2": -1.18, "Si1": 0.26, "Si2": 0.26, "Si3": 0.34}, "mean_basin_volumes_Å3": {"La": 20.5, "Pd": 20.0, "Pt": 22.8, "Si": 14.9}}, "structure": {"cell": {"a": 4.283, "c": 9.988}, "sites": [["La", "2g", 0, 0.5, 0.2556], ["Pd", "1a", 0, 0, 0], ["Pd", "2g", 0, 0.5, 0.6211], ["Pt", "1b", 0.5, 0.5, 0], ["Si", "1c", 0.5, 0.5, 0.5], ["Si", "1d", 0, 0, 0.5], ["Si", "2g", 0, 0.5, 0.8724]], "relaxed_in": "r²SCAN", "starting_structure": "a calculated one from the Alexandria database"}, "ground_state": {"method": "r²SCAN", "program": "our DFT code", "energy_above_hull_meV_per_atom": 45, "magnetic_order": "none"}, "run_times": {"this_property": ["Our DFT code, r²SCAN single point with Bader charges (10 atoms, 486 k-points): 54 s on 4 vCPUs (AMD EPYC)."]}}